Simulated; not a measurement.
{"formula": "K3CeAc3O8", "space_group": "R-3m", "property": "effective masses", "method": {"name": "r²SCAN without spin–orbit coupling or phonons, as the bare bands' conductivity masses, averaged over each edge's carriers at 300 K", "program": "The DFT code and BoltzTraP2 26.3.1"}, "notes": ["A carrier's mass is the harmonic mean over directions.", "The distance to the next band is the least at one k-point, among the states within 0.1 eV of the edge.", "A density-of-states mass gives the effective density of states at 300 K, and can lie under the conductivity mass where a band isn't parabolic.", "Spin–orbit coupling on its heavy atoms can change the masses markedly.", "Values are capped at 50 mₑ. A heavier mass is only rough, and the interpolation's noise can make it far too light.", "Coordinates of k are in the reciprocal axes of the conventional cell.", "The remaining notes are on the crystal's structure and ground state.", "The gap in r²SCAN is typically 20 to 30% too narrow, by our tests.", "With spin–orbit coupling a gap in r²SCAN is usually too narrow, so it needn't be nearer the real one than the gap without."], "caution": "Some of these results are doubtful; see the notes after them.", "structure": {"cell": {"a": 7.579, "c": 18.739}, "sites": [["K", "9d", 0.5, 0, 0.5], ["Ce", "3a", 0, 0, 0], ["Ac", "9e", 0.5, 0, 0], ["O", "6c", 0, 0, 0.2676], ["O", "18h", 0.1518, 0.8482, 0.0598]], "relaxed_in": "r²SCAN", "starting_structure": "a calculated one from the Alexandria database"}, "values": {"electron_mass_mₑ": "over 50", "electron_masses_by_direction_mₑ": {"in the ab plane": "over 50", "along c": "over 50"}, "electron_density_of_states_mass_mₑ": 35, "effective_density_of_conduction_states_at_300_K_per_cm3": 5.1e+21, "conduction_bottom_at": "zone-boundary point k = (0, 0.5, 1)", "distance_to_the_next_conduction_band_eV": 0.23, "hole_mass_mₑ": 2.3, "hole_masses_by_direction_mₑ": {"in the ab plane": 1.7, "along c": 8.0}, "hole_density_of_states_mass_mₑ": 4.9, "effective_density_of_valence_states_at_300_K_per_cm3": 2.7e+20, "valence_top_at": "Γ", "distance_to_the_next_valence_band_eV": 0.0}, "ground_state": {"method": "r²SCAN", "program": "dft", "energy_above_hull_meV_per_atom": 55, "magnetic_order": "none"}, "notes_on_the_results": {"notes": ["Electrons, whose edge lies at the zone-boundary point k = (0, 0.5, 1): 590 mₑ in the ab plane and 500 along c, with a harmonic mean of 560. Their density-of-states mass, with all bands and valleys, is 34.7 mₑ. At the edge's own wavevector, the next band lies 0.24 eV higher. Among the states within 0.1 eV of the edge, that vertical distance falls to about 0.23 eV.", "Two bands meet at the valence top, to within 5 meV.", "The conduction band may be cerium's 4f, which r²SCAN misplaces."], "on_the_method": {"known_error": "We have no test on bands as narrow as its electrons', whose masses depend strongly on the functional, and whose real carriers often hop as small polarons."}}, "run_times": {"this_property": ["r²SCAN single point with band energies (15 atoms, 3×3×3 k-mesh, bands at 32 k-points): 35 s on 4 vCPUs (Intel Xeon).", "r²SCAN single point with band energies, 4 runs (15 atoms, 3×3×3 k-mesh): from 8 s (bands at 140 k-points) to 43 s (bands at 181 k-points) on 16 vCPUs, summing to 84 s.", "BoltzTraP2, band interpolation and Boltzmann transport (15 atoms, 14 bands, 313 irreducible k-points): 9 s on 4 vCPUs (AMD EPYC).", "Together these used 25 vCPU-minutes."]}}